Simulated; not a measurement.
{"formula": "Ba2EuPuO6", "space_group": "P2_1/c", "property": "magnetic ordering temperature, exchange couplings and magnons", "method": {"name": "r²SCAN+U (U = 5.4 eV on Eu and 1 eV on Pu) linear response, with a classical Monte Carlo", "program": "The DFT code and UppASD 6.0.2", "known_error": "Our tests had too few crystals with such spins to give its error."}, "notes": ["These values belong to the calculated collinear order, which may well not be the real one, and another order would have others.", "The spins are turned slightly, with all the electrons free to relax, and the energy is mapped on E = −Σ J e·e over pairs of unit vectors, so a positive J favours parallel spins.", "The response is on a k-mesh of 32 points, with 412 empty bands and a smearing of 0.05 eV.", "The Curie–Weiss temperature is much rougher than an ordering temperature, and can have the wrong sign where couplings compete.", "The model leaves out the spins' dipolar energy, which matters where they order at a few kelvin.", "With a U the couplings and magnons may still be too strong. Classical spins order too low, which can hide that in the temperature.", "The remaining notes are on the crystal's structure and ground state.", "r²SCAN puts Eu's filled 4f levels too high, which narrows the gap of a compound of divalent Eu or closes it, and its volume can be 5% too small. It also binds trivalent Eu too weakly, by about 0.6 eV for each Eu atom beyond its usual error, in our test against measurement.", "Beside the open 4f shell of trivalent Ce, Eu or Yb, the gap in r²SCAN+U usually opens at the 4f levels, and was 4 to 8 times too narrow in our tests on five oxides.", "r²SCAN+U can choose the wrong magnetic order, or give one to a crystal that really has none."], "caution": "Some of these results are doubtful; see the notes after them.", "values": {"neel_temperature_K": null}, "structure": {"cell": {"a": 6.215, "b": 6.164, "c": 10.676, "beta": 125.39}, "sites": [["Ba", "4e", 0.2563, 0.0162, 0.7502], ["Eu", "2a", 0, 0, 0], ["Pu", "2d", 0.5, 0, 0.5], ["O", "4e", 0.1855, 0.0144, 0.2599], ["O", "4e", 0.2786, 0.7219, 0.0383], ["O", "4e", 0.3226, 0.2378, 0.0422]], "relaxed_in": "r²SCAN+U (U = 1 eV on Pu)", "starting_structure": "a guess, made by putting other elements into another crystal's structure, and relaxing or resizing it with learned potentials"}, "ground_state": {"method": "r²SCAN+U", "program": "dft", "energy_above_hull_meV_per_atom": 0, "magnetic_order": "antiferromagnetic"}, "notes_on_the_results": {"notes": ["None of the figures below is given as a value, since its Eu has the moment of the trivalent ion, whose real orbital moment cancels its spin, so that the real crystal may lack the model's spins on Eu.", "Because of the f moments of Pu, none of the figures below is given as a value.", "In this calculation it is an insulator. Its spins are Eu 6.00 and Pu 3.01 μB, with what they induce around them. Spin–orbit coupling is left out, and the functional describes the f moments of Pu badly, so what follows may be far from the truth.", "The chief couplings in meV, each with the first atom's number of such neighbours and how their spins lie: Eu–Pu −0.78 (1 at 4.35 Å, parallel), −0.52 (1 at 4.35 Å, opposed), −1.41 (2 at 4.38 Å, opposed), −0.07 (2 at 4.38 Å, parallel); Pu–Pu −0.06 (2 at 6.21 Å, opposed), −0.27 (2 at 8.70 Å, opposed), −0.29 (4 at 8.75 Å, parallel).", "All of one atom's couplings add up to: Eu +2.45, Pu +1.98 meV. In such a sum each counts as positive where it favours this order. The model fades them out between 7 and 14 Å, and each sum is of the faded ones, though the chief couplings are given whole. Pairs that the crystal's symmetry relates have different couplings in this order, which no Heisenberg model on a rigid lattice would give. The couplings are therefore averaged, and then add up to: Eu +2.72, Pu +2.24 meV. In the model, parallel spins lie 3.8 meV per spin above this order, with the structure held.", "Cooled in UppASD, the model ends in another collinear order, 0.48 meV per spin below this order. That gain is 27.8% of the cooled state's energy. In that state the Eu–Pu pairs at 4.35 Å that are parallel in this order have a mean cosine of −1.00, and the Pu–Pu pairs at 8.70 Å that are opposed in this order have a mean cosine of +1.00. That is for the averaged couplings. With those that were calculated, a small turn lowers this order's energy markedly, so a canted state or another order may lie lower.", "In a classical Monte Carlo (UppASD) the cooled state orders at 6.2 K, against 14 K in mean field. That state isn't the collinear order that was calculated. Couplings from small turns may not hold so far from the calculated order, so they suggest only that turning some spins would lower it. The order's stiffness depends on distant couplings, which fade out of the model between 7 and 14 Å, so the Monte Carlo's figure is rough. The Curie–Weiss temperature is −15 K for these classical spins.", "In our tests this response put near neighbours' couplings up to about 4 meV too far in favour of the order that it started from. With couplings as weak as these, that can decide whether the order is stable, and raise its temperature and its magnons' energies and speeds.", "With the same couplings, quantum spins that all had one S would have mean-field and Curie–Weiss temperatures (S + 1)/S times as large as these classical ones. But the model's moments differ in size, and if the real spins do too, no such factor holds.", "The remaining notes are on the crystal's structure and ground state.", "Learned potentials relaxed some other structures of this formula and put them higher, and DFT didn't calculate them, so one may still be lower.", "The ground state's moments on plutonium are the spins alone, without the orbital moments that spin–orbit coupling brings. The real moments on plutonium, and their order, may be quite different, or they may vanish.", "Its Eu has a moment of about 6 μB, which marks it as trivalent, or nearly so. The real trivalent ion has no moment in its ground state, since its orbital moment, which is left out here, cancels its spin. r²SCAN+U also puts its one empty majority-spin 4f level at or just above the Fermi level, which closes any real gap or makes it far too narrow.", "The ground state's band edges weren't searched for again with spin–orbit coupling, so its gap with that may be too wide."]}, "run_times": {"this_property": ["r²SCAN+U single point (40 atoms, 3×3×3 k-mesh, spin-polarised, light settings): 3.9 min on 16 vCPUs (Intel Xeon).", "r²SCAN+U single point with exchange couplings, with its SCF unconverged (40 atoms, 32 k-points, spin-polarised): 4.8 min on 32 vCPUs (AMD EPYC).", "r²SCAN+U single point with exchange couplings (40 atoms, 32 k-points, spin-polarised): 18 min on 32 vCPUs (AMD EPYC).", "UppASD, classical Heisenberg Monte Carlo temperature scan with the model's ground state (8 spins and 584 couplings per cell, supercells of some thousands of spins): 29 s on 16 vCPUs (AMD EPYC).", "Together these used 13 vCPU-hours."]}}